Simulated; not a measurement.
{"formula": "Y2MnPdC", "space_group": "P4/mmm", "property": "Bader charges", "method": {"name": "r²SCAN, with Bader's analysis of the density", "program": "our DFT code", "known_error": "In our tests on over 100 crystals, our DFT code's and VASP's mean charges of an element differed by 0.01 e in the median, and by about 0.3 e at most, in perchlorates, where our DFT code's match a calculation with all the electrons."}, "notes": ["A Bader charge is not an oxidation state: in a salt it's usually smaller, and in an alloy it also counts how the atoms share the space.", "Our own script averages the atoms' charges, and gives any maximum of the density on a bond between two like atoms of a non-metal or metalloid to those atoms.", "Electrons between the atoms, as in an electride, count as an atom's unless the density has a maximum there.", "The remaining notes are on the crystal's structure and ground state.", "r²SCAN can give a metal moments that are too large, or that the real one lacks, and can choose the wrong order."], "values": {"mean_charges_e": {"Y": 1.72, "Mn": 0.36, "Pd": -1.76, "C": -2.03}, "mean_basin_volumes_Å3": {"Y": 15.4, "Mn": 16.4, "Pd": 31.4, "C": 15.1}}, "structure": {"cell": {"a": 4.923, "c": 3.861}, "sites": [["Y", "2e", 0, 0.5, 0.5], ["Mn", "1a", 0, 0, 0], ["Pd", "1c", 0.5, 0.5, 0], ["C", "1b", 0, 0, 0.5]], "relaxed_in": "r²SCAN", "starting_structure": "a calculated one from the Alexandria database"}, "ground_state": {"method": "r²SCAN", "program": "our DFT code", "energy_above_hull_meV_per_atom": 24, "magnetic_order": "antiferromagnetic"}, "run_times": {"this_property": ["Our DFT code, r²SCAN single point with Bader charges (10 atoms, 490 k-points, spin-polarised): 18 s on 16 vCPUs (AMD EPYC)."]}}